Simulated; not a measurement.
{"formula": "PbVO3Cl", "space_group": "Pnma", "property": "Seebeck coefficient against doping and temperature", "of": {"carriers": "holes"}, "method": {"name": "Boltzmann equation at a constant relaxation time, on r²SCAN's bands with spin–orbit coupling and without rVV10", "program": "The DFT code and BoltzTraP2 26.3.1", "known_error": "In our only tests with gaps over 1 eV in r²SCAN, on three oxides and TiCoSb, whose gaps reach 2.2 eV, it fell short of all 14 measured coefficients, typically by a third. Our checks add no k-points between the lines that a note describes, so a value can occasionally be off by several times what they show, above all where many bands cross near an edge, as in a supercell."}, "notes": ["Each mass is that of one parabolic band with as many holes and the same conductivity or Seebeck coefficient.", "The values without an axis are for grains of all orientations side by side.", "While one sign of carrier conducts, the coefficient depends on how the relaxation time changes with energy, and not on its length. The second set of values has scattering in proportion to the density of states, which in doped crystals missed measurements by more, nearly always falling short, and sometimes had the wrong sign.", "Doping only moves the Fermi level in the static crystal's bands, which is crude at 10²¹ per cm³. Phonon drag and polarons are left out, and whether the crystal can be so doped or so heated isn't calculated.", "The remaining notes are on the crystal's structure and ground state.", "In our tests on thirteen oxides of pentavalent V, the gap in r²SCAN was from 13% narrower than the measured one to 30% wider, and more often wider."], "caution": "Some of these results are doubtful; see the notes after them.", "structure": {"cell": {"a": 10.026, "b": 5.247, "c": 7.093}, "sites": [["Pb", "4c", 0.1743, 0.25, 0.1051], ["V", "4c", 0.0287, 0.25, 0.5684], ["O", "4c", 0.1404, 0.25, 0.7313], ["O", "8d", 0.0894, 0.0061, 0.3875], ["Cl", "4c", 0.3951, 0.25, 0.4461]], "relaxed_in": "r²SCAN+rVV10", "starting_structure": "a measured one from the Crystallography Open Database"}, "values": {"net_doping_per_cm3": [1e+18, 1e+19, 1e+20, 1e+21], "seebeck_coefficient_microvolt_per_K": {"300 K": [717, 519, 323, 143], "600 K": [789, 591, 393, 197], "900 K": [822, 624, 425, 227]}, "seebeck_coefficient_with_scattering_by_density_of_states_microvolt_per_K": {"300 K": [653, 455, 259, 85], "600 K": [751, 553, 356, 168], "900 K": [810, 611, 414, 222]}, "seebeck_coefficient_by_axis_microvolt_per_K": {"a": {"300 K": [704, 506, 310, 128], "600 K": [770, 572, 374, 176], "900 K": [802, 603, 405, 206]}, "b": {"300 K": [720, 522, 326, 149], "600 K": [807, 609, 411, 218], "900 K": [850, 652, 454, 258]}, "c": {"300 K": [724, 526, 330, 148], "600 K": [788, 589, 391, 193], "900 K": [810, 611, 413, 212]}}, "conductivity_over_relaxation_time_1e18_per_ohm_m_s": {"300 K": [0.0092, 0.092, 0.9, 7.6], "600 K": [0.0059, 0.059, 0.59, 5.3], "900 K": [0.0044, 0.044, 0.44, 4.1]}, "conductivity_over_relaxation_time_by_axis_1e18_per_ohm_m_s": {"a": {"300 K": [0.0084, 0.084, 0.82, 6.5], "600 K": [0.0048, 0.048, 0.47, 4.1], "900 K": [0.0033, 0.033, 0.32, 2.9]}, "b": {"300 K": [0.0081, 0.081, 0.79, 6.7], "600 K": [0.0056, 0.056, 0.56, 5.2], "900 K": [0.0047, 0.047, 0.47, 4.5]}, "c": {"300 K": [0.011, 0.11, 1.1, 9.6], "600 K": [0.0074, 0.074, 0.73, 6.7], "900 K": [0.0054, 0.054, 0.53, 4.9]}}, "fermi_level_below_the_valence_band_top_eV": {"300 K": [-0.16, -0.1, -0.04, 0.04], "600 K": [-0.38, -0.26, -0.14, -0.01], "900 K": [-0.61, -0.43, -0.25, -0.06]}, "conductivity_mass_in_electron_masses": {"300 K": [3.1, 3.1, 3.1, 3.7], "600 K": [4.7, 4.8, 4.8, 5.3], "900 K": [6.3, 6.3, 6.4, 6.9]}, "seebeck_mass_in_electron_masses": {"300 K": [5.6, 5.7, 5.7, 5.7], "600 K": [4.9, 4.9, 4.9, 4.7], "900 K": [4.2, 4.2, 4.2, 4.0]}, "highest_power_factor_over_relaxation_time_1e10_W_per_m_K2_s": {"300 K": 16, "600 K": 21, "900 K": 21}, "doping_at_that_power_factor_per_cm3": {"300 K": 7e+20, "600 K": 1e+21, "900 K": 1e+21}, "seebeck_coefficient_at_that_power_factor_microvolt_per_K": {"300 K": 167, "600 K": 197, "900 K": 227}, "gap_of_these_bands_eV": 2.27}, "ground_state": {"method": "r²SCAN+rVV10", "program": "dft", "energy_above_hull_meV_per_atom": 0, "magnetic_order": "none"}, "notes_on_the_results": {"notes": ["The bands have a gap of 2.27 eV, against a gap of 2.29 eV without spin–orbit coupling.", "Within 0.3 eV of their top, the valence bands have maxima at the zone-boundary point k = (0, 0.5, 0.5) (one valley, shared by 2 bands), at Γ (one valley) and at the zone-boundary point k = (0.5, 0.5, 0.5) (one valley, 0.20 eV lower). Here k is in the reciprocal axes of the conventional cell. Valleys with a barrier of under 15 meV between them count as one. Where two bands cross, the interpolation can make the crossing look like a valley.", "The sums count the calculated bands' states within 1.2 eV of the band edges, with BoltzTraP2's limit on the Fermi function's argument (fd._FD_XMAX) set to 60. For the second set, our script finds the mean squared velocity at each energy in bins of 0.005 meV, on up to eight randomly shifted k-meshes.", "BoltzTraP2 interpolated the bands from 278 k-points that symmetry leaves distinct, and misses further points near the edges by about 1 meV. The crystal's lattice planes lie up to 10.0 Å apart, so each k-point near a band edge was put on a line of 12 across the zone, at right angles to those planes. As a check, the sums were repeated with lines of half as many, and with a Fourier series that is smoother from one line to the next, each time with other random shifts. That changes the given tables of Seebeck coefficients and conductivities by 3% or less, with a coefficient's size taken as at least 86 μV/K and at most 500.", "The highest power factor is sought among the dopings of 10¹⁷ to 10²¹ per cm³ that give the coefficient the carriers' own sign, and leave the Fermi level within 0.5 eV of the gap. At 600 and 900 K it is still rising at one of those limits."]}, "run_times": {"this_property": ["r²SCAN single point (24 atoms, 36 k-points): 14 s on 4 vCPUs (AMD EPYC).", "r²SCAN single point (24 atoms, 108 k-points): 11 s on 16 vCPUs (AMD EPYC).", "r²SCAN single point with band energies, 2 runs (24 atoms, 36 k-points): 13 s (bands at 46 k-points) and 15 s (bands at 64 k-points) on 16 vCPUs (AMD EPYC).", "r²SCAN single point with band energies (24 atoms, 36 k-points, bands at 16 k-points): 22 s on 4 vCPUs (AMD EPYC).", "r²SCAN+SOC single point with band energies, 3 runs (24 atoms, 36 k-points): from 15 s (bands at 8 k-points) to 79 s (bands at 123 k-points) on 16 vCPUs, summing to 2.2 min.", "r²SCAN+SOC single point with band energies (24 atoms, 36 k-points, bands at 165 k-points): 2.0 min on 16 vCPUs (Intel Xeon).", "BoltzTraP2, band interpolation and Boltzmann transport, 3 runs (24 atoms, 22 bands): from 19 s to 22 s (both of those: 278 irreducible k-points) on 4 vCPUs (AMD EPYC), summing to 61 s.", "BoltzTraP2, band interpolation and search for valleys (24 atoms, 22 bands, 119 irreducible k-points): 3 s on 4 vCPUs (AMD EPYC).", "Together these used 85 vCPU-minutes."]}}